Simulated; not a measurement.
{"film": "amorphous In–Zn oxide (In:Zn = 1:3)", "defect": "one added H", "method": "Plane-wave PAW DFT in VASP 6.6.1, with the potentials In_d, Ga_d_GW, Zn, O and H, at 450 eV, in a periodic amorphous cell of about 72 metal atoms, made self-consistent at the one k-point (¼, ¼, ¼). Each run begins with a rough one in PBEsol, which in a charged cell gives a BRMIX warning, as it starts from neutral atoms. Every run is a single point at a structure that r²SCAN relaxed in our DFT code, in a cell that a learned potential had quenched. A defect's structure is a minimum from a search about one site. It needn't be the lowest there, nor its charge the stable one. The cell has one defect for about 100 O, and a uniform background cancels any charge. Its O are matched to the perfect film's by the least movement, which also names any vacant site, and a distance from the defect is from the nearest of that site and its H. r²SCAN and LAK are meta-GGAs, and HSE06 is a screened hybrid. A quadrupole coupling, as NMR sees it, is C_Q = eQV_zz/h, where V_zz is the largest principal value in size of the electric field gradient at the nucleus, with the atoms at rest and no spin. η is that tensor's asymmetry, from 0 to 1, and near 1 the sign of C_Q means little. Q is 2.85783 for ²H, −25.58 for ¹⁷O, 772 for ¹¹⁵In, 107 for ⁷¹Ga and 122 for ⁶⁷Zn, in mb (Pyykkö, Mol. Phys. 116, 1328, 2018), the last good to 8%. The cores are frozen, so their polarisation is left out. The atoms described are any H, any hydroxyl's O, the nearest metal to any H on metal and, where electrons are trapped, the nearby metal or pair of metals whose spheres gain most s electrons in r²SCAN. Beside an H, those must also match the metals that hold the electrons in our DFT code. If that leaves no O or no metal, the most changed one is added, which is that within 4 Å whose 1s level the defect moves most, up or down. In, Ga and Zn count as bonded to O within 2.65, 2.35 and 2.5 Å, and to H within 2.45, 2.2 and 2.25, and H to O within 1.3.", "film's_making": "The film is modelled by 7 cubic, periodic and stoichiometric cells of 153 atoms, with no surface and no hydrogen of their own. A learned potential cooled each from a melt, at 30 K/ps from 1,900 to 700 K, at no pressure. Most compositions were cooled more slowly, but those like this one then tend to crystallise. 3 more of this film's cells were dropped for beginning to crystallise. r²SCAN relaxed the cells to zero pressure, though a cube keeps a shear stress of about 1 GPa, and aged them: it put a vacancy (neutral, and +2) or a proton at each O, or a hydride beside each metal atom, relaxed, undid that and relaxed again, and kept any form that was over 0.04 eV lower with no O–O or metal–metal bond. A wider search can still find lower ones. A sputtered or ALD film isn't made so, and its structure may differ.", "known_errors": "Against PySCF's r²SCAN with all electrons in 11 small molecules, the gradients at In, Ga and Zn were on average 10 to 12% too small with the usual potentials, and 2 to 4% with semicore ones, which free the next s and p shells. With either they were about 4% too small at O, and 3% too large at H. In four cells of amorphous InGaZnO₄, semicore potentials raised In's by 10%, Ga's by 9% and Zn's by 4%. No value here is corrected for that. In five defects' cells with the usual potentials, a cutoff of 600 eV or four k-points moved an element's in r²SCAN by under 1% on average. No larger cell was tried, and no second code has repeated a film.", "lab_check": "Against seven measured couplings of Zn, Ga and O in crystalline oxides and hydroxides, r²SCAN's median miss was 20%, which misses our bar of 15%, LAK's 20% and HSE06's 18%. r²SCAN's were 20 to 26% too small at three Ga, 43% at the one Zn, and up to 17% too large at three O. With semicore potentials, which we tried afterwards, its median miss was 18%. We found none at In or H, or in a film.", "series": "Quadrupole couplings: added H atoms in amorphous In–Zn oxide (In:Zn = 1:3)", "cell": {"name": "cell 7, site 131", "atoms_with_no_defect": "In18 Zn54 O81", "side_Å": 12.42, "film's_density_g/cm³": 6.03}, "charge": "−1", "hydrogen_is": "H on metal", "atoms_within_4_Å_of_the_defect_or_described_below,_by_their_numbers_in_this_cell,_xyz_in_Å": "H 153: 0.00 0.00 0.00; Zn 53: -1.06 -1.22 0.10; Zn 26: 0.31 1.71 0.84; In 6: 1.05 0.08 -1.95; O 115: 1.74 1.49 -0.59; O 123: -1.27 1.39 2.04; O 103: -2.33 -0.76 -1.38; O 131: -0.09 -2.84 -0.43; Zn 35: 1.27 -0.38 2.64; O 81: 2.00 -1.68 -1.40; O 151: -1.82 -1.52 1.86; O 106: 2.45 -1.09 1.43; Zn 65: 1.78 -2.56 0.33; O 107: -0.36 1.44 -2.84; O 78: -0.27 3.32 -0.09; Zn 39: 3.32 0.47 0.18; O 105: 1.45 1.63 2.62; Zn 43: -1.57 -0.14 3.25; O 138: -0.01 -1.33 -3.37; Zn 51: -1.81 0.12 -3.19; Zn 56: -0.95 3.04 -1.92; Zn 40: 0.66 -2.97 -2.30; Zn 22: -3.07 1.98 1.46; In 7: -3.73 0.74 -1.04", "about_this_form": ["This form came from a search for H on metal, which usually isn't the lowest at this charge: in r²SCAN a hydroxyl beside a metal–metal bond is often lower."], "nuclei": [{"nucleus": "²H of atom 153", "is": "an H on metal", "neighbours_(and_how_many_O_each_metal_has)": "Zn at 1.62 Å (3 O), Zn at 1.93 Å (4 O), In at 2.22 Å (5 O); nearest O at 2.37 and 2.77 Å", "C_Q_MHz": {"r²SCAN": 0.058, "LAK": 0.06, "HSE06": 0.06}, "η": {"r²SCAN": 0.44, "LAK": 0.45, "HSE06": 0.45}}, {"nucleus": "¹⁷O of atom 78", "is": "the most changed O within 4 Å", "neighbours_(and_how_many_O_each_metal_has)": "Zn at 1.95 Å (4 O), Zn at 1.97 Å (4 O), Zn at 1.97 Å (4 O), Zn at 2.05 Å (6 O)", "from_the_defect_Å": 3.33, "in_the_perfect_film": "Zn at 1.94 Å (4 O), Zn at 2.01 Å (4 O), Zn at 2.05 Å (4 O), Zn at 2.05 Å (4 O)", "moved_from_there_Å": 0.9, "in_the_perfect_film_in_r²SCAN": {"C_Q_MHz": 2.16, "η": 0.54}, "C_Q_MHz": {"r²SCAN": -3.09, "LAK": -2.98, "HSE06": -3.16}, "η": {"r²SCAN": 0.88, "LAK": 0.86, "HSE06": 0.88}}, {"nucleus": "⁶⁷Zn of atom 53", "is": "the nearest metal to an H on metal", "neighbours": "O at 1.94, 1.96 and 2.00 Å; H at 1.62 Å; nearest metal Zn at 3.11 Å", "from_the_defect_Å": 1.62, "in_the_perfect_film": "O at 1.95, 1.97, 1.98 and 2.00 Å; nearest metal Zn at 3.13 Å", "moved_from_there_Å": 0.13, "in_the_perfect_film_in_r²SCAN": {"C_Q_MHz": -6.6, "η": 0.27}, "C_Q_MHz": {"r²SCAN": -7.0, "LAK": -7.3, "HSE06": -7.6}, "η": {"r²SCAN": 0.87, "LAK": 0.84, "HSE06": 0.83}}], "other_atoms_within_4_Å": {"columns": "the atom (and its neighbours), its distance from the defect in Å, C_Q in MHz in the perfect film in r²SCAN, the same here in r²SCAN, LAK and HSE06, and η here in r²SCAN", "rows": ["Zn 26 (4 O and 1 H, was 4 O) 1.93 -15.6 23.6 23.9 24.0 0.55", "In 6 (5 O and 1 H, was 5 O) 2.22 351 254 253 269 0.40", "O 115 (InZn3) 2.36 4.27 2.58 2.58 2.62 0.09", "O 123 (Zn4) 2.77 -2.09 1.69 1.57 1.74 0.59", "O 103 (InZn3) 2.81 -1.75 1.95 1.89 -2.08 0.98", "O 131 (InZn3) 2.87 1.32 1.08 0.99 1.19 0.72", "Zn 35 (3 O, was 4 O) 2.96 39.2 50.8 51.5 52.0 0.65", "O 81 (InZn3) 2.96 -3.84 -4.00 -3.84 -4.17 0.52", "O 151 (Zn4) 3.01 -1.57 -1.87 -1.79 -1.92 0.56", "O 106 (Zn4) 3.04 1.66 2.27 2.14 2.32 0.35", "Zn 65 (4 O) 3.14 17.7 19.7 20.1 20.0 0.11", "O 107 (In2Zn2) 3.20 1.75 1.69 1.56 1.82 0.28", "Zn 39 (5 O, was 4 O) 3.35 20.4 -10.4 -10.7 -10.5 0.91", "O 105 (InZn3) 3.41 -1.70 1.75 1.70 -1.85 0.96", "Zn 43 (4 O) 3.61 10.2 10.9 11.1 11.1 0.59", "O 138 (InZn4) 3.63 1.99 2.15 2.06 2.21 0.16", "Zn 51 (5 O) 3.67 11.5 10.6 10.8 10.8 0.46", "Zn 56 (4 O) 3.72 -20.2 24.0 24.7 24.7 0.57", "Zn 40 (5 O) 3.82 17.3 17.5 17.8 17.5 0.59", "Zn 22 (4 O) 3.94 -16.2 -16.6 -16.9 -17.3 0.79", "In 7 (4 O) 3.95 -182 188 186 200 0.97"]}, "run_times": ["r²SCAN ground state, with core levels and field gradients, in VASP, 2 runs (153 to 154 atoms): 355 to 620 s each on 16 vCPUs (Intel Xeon).", "LAK ground state, with core levels and field gradients, in VASP (154 atoms): 566 s on 16 vCPUs (Intel Xeon).", "HSE06 ground state, with core levels and field gradients, in VASP (154 atoms): 2,252 s on 16 vCPUs (AMD EPYC)."]}